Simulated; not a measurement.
{"material": "amorphous Al₀.₈Hf₀.₂O₁.₁₆N₀.₂₉ on GaN", "family": "amorphous insulators on GaN and silicon carbide", "design": {"channel": "GaN", "host": "Al", "guest": "Hf", "share": 0.2, "nitrogen": 0.2}, "what": "one periodic stack of amorphous Al₀.₈Hf₀.₂O₁.₁₆N₀.₂₉ and GaN(0001), with two interfaces", "formula": "Al40Ga120Hf10H18N136O65", "method": "Quenched from the melt with the learned potential PET-MAD, and partly relaxed in r²SCAN with the channel's inner planes held. The barriers use this stack's line-up, HSE06 edges for the channel, and dielectric-dependent PBE0 edges for the vibrating glass. The channel is two mirrored halves, whose backs are capped with hydrogen and face each other across a gap.", "check_against_measurements": {"summary": "Barriers for holes were compared with 18 photoemission values from three groups, mostly of simple oxides on GaN. A change of insulator within one group's values was 0.63 eV off, against 1.03 eV for predicting no change, but among the metal oxides alone it was hardly better than predicting no change. Barriers for electrons failed the same check (1.6 eV off, no better than no change), and oxynitrides, the interface's own dipole and the other properties are unchecked.", "properties": {"barrier for holes": {"bar": "missed, with an error in a change of 0.63 eV, where 0.5 was allowed and predicting no change gives 1.03", "least_change_taken_as_resolved": "0.65 eV"}}, "failed": {"barrier for electrons": "an error in a change of 1.63 eV, against a bar of 0.50 and 1.60 for predicting no change"}}, "known_limit": "Against 12 measured cases on GaN and SiC, ten of this method's conduction edges were within about 0.8 eV, as often high as low. MgO's was about 3 eV too low, and that of an oxide of Al and Ti 1.5 eV too high. So a change in the barrier for electrons between insulators was no better than predicting none.", "caveats": ["By our own rule, a cell is partly crystallised if its cations' strongest Bragg peak is over half a perfect crystal's. Glassy ones have 0.15 to 0.4 of it, and some lie between.", "The hybrid's gaps of these glasses can miss those of real films by about 2 eV either way. Silica's is 9.9 eV against a measured 8.9 (Afanas'ev and Stesmans, 2000), and MgO's barriers on GaN are 2.3 eV for holes and 0.1 for electrons, against a measured 1.2 and 2.8 (Supardan and colleagues, 2019)."], "against_photoemission": "This very pair wasn't compared. In the check's Al₂O₃ on GaN, the insulator's conduction edge over the channel's valence edge is 0.13 eV above the median of 3 series of measurements (whose values span 0.8 eV), and the barrier for holes is within 0.1 eV of the median of 2 series of measurements (whose values span 0.8 eV). Nitrogen moves the valence edge, and this design may miss by another amount.", "quench_ps": 13.8, "partly_crystallised": false, "strongest_bragg_peak_of_the_cations": 0.24, "barriers_ev": {"electrons": 2.214, "holes": 0.445}, "r2scan_gap_at_one_k_point_ev": 1.437, "largest_force_left_ev_angstrom": 0.076, "structure_from_learned_potential": {"lattice_angstrom": [[9.567, 5.524, 0.0], [-9.567, 5.524, 0.0], [0.0, 0.0, 45.836]], "sites_fractional": [["Ga", 0.0015, 0.5097, 0.6111], ["Ga", 0.1667, 0.8407, 0.6104], ["Ga", 0.0018, 0.0098, 0.6111], ["Ga", 0.166, 0.3378, 0.609], ["Ga", 0.3312, 0.671, 0.6121], ["Ga", 0.3341, 0.1737, 0.6112], ["Ga", 0.5015, 0.5012, 0.6122], ["Ga", 0.6626, 0.8331, 0.6137], ["Ga", 0.5034, 0.0009, 0.616], ["Ga", 0.6699, 0.337, 0.6136], ["Ga", 0.8306, 0.6728, 0.6106], ["Ga", 0.8324, 0.1706, 0.611], ["N", 0.1684, 0.6739, 0.597], ["N", 0.3395, 0.0074, 0.5996], ["N", 0.1687, 0.172, 0.5965], ["N", 0.3366, 0.506, 0.5984], ["N", 0.4985, 0.8361, 0.5993], ["N", 0.5035, 0.3368, 0.598], ["N", 0.6629, 0.6697, 0.5976], ["N", 0.8294, 0.0006, 0.5986], ["N", 0.6645, 0.1682, 0.5986], ["N", 0.8321, 0.5047, 0.5979], ["N", 0.9988, 0.8406, 0.5981], ["N", 0.9981, 0.3389, 0.5978], ["Ga", 0.1671, 0.6673, 0.555], ["Ga", 0.3357, 0.0014, 0.5561], ["Ga", 0.1672, 0.1669, 0.5545], ["Ga", 0.335, 0.5017, 0.5554], ["Ga", 0.5001, 0.8343, 0.5562], ["Ga", 0.5011, 0.3341, 0.5556], ["Ga", 0.6658, 0.6672, 0.5554], ["Ga", 0.8321, 0.9993, 0.5557], ["Ga", 0.6653, 0.1665, 0.556], ["Ga", 0.8325, 0.4999, 0.5554], ["Ga", 0.9997, 0.8341, 0.5552], ["Ga", 0.9991, 0.334, 0.555], ["N", 0.0, 0.5, 0.5415], ["N", 0.1667, 0.8333, 0.5415], ["N", 0.0, 0.0, 0.5415], ["N", 0.1667, 0.3333, 0.5415], ["N", 0.3333, 0.6667, 0.5415], ["N", 0.3333, 0.1667, 0.5415], ["N", 0.5, 0.5, 0.5415], ["N", 0.6667, 0.8333, 0.5415], ["N", 0.5, 0.0, 0.5415], ["N", 0.6667, 0.3333, 0.5415], ["N", 0.8333, 0.6667, 0.5415], ["N", 0.8333, 0.1667, 0.5415], ["Ga", 0.0, 0.5, 0.4988], ["Ga", 0.1667, 0.8333, 0.4988], ["Ga", 0.0, 0.0, 0.4988], ["Ga", 0.1667, 0.3333, 0.4988], ["Ga", 0.3333, 0.6667, 0.4988], ["Ga", 0.3333, 0.1667, 0.4988], ["Ga", 0.5, 0.5, 0.4988], ["Ga", 0.6667, 0.8333, 0.4988], ["Ga", 0.5, 0.0, 0.4988], ["Ga", 0.6667, 0.3333, 0.4988], ["Ga", 0.8333, 0.6667, 0.4988], ["Ga", 0.8333, 0.1667, 0.4988], ["N", 0.1667, 0.6667, 0.4848], ["N", 0.3333, 1.0, 0.4848], ["N", 0.1667, 0.1667, 0.4848], ["N", 0.3333, 0.5, 0.4848], ["N", 0.5, 0.8333, 0.4848], ["N", 0.5, 0.3333, 0.4848], ["N", 0.6667, 0.6667, 0.4848], ["N", 0.8333, 1.0, 0.4848], ["N", 0.6667, 0.1667, 0.4848], ["N", 0.8333, 0.5, 0.4848], ["N", 0.0, 0.8333, 0.4848], ["N", 1.0, 0.3333, 0.4848], ["Ga", 0.1667, 0.6667, 0.4421], ["Ga", 0.3333, 1.0, 0.4421], ["Ga", 0.1667, 0.1667, 0.4421], ["Ga", 0.3333, 0.5, 0.4421], ["Ga", 0.5, 0.8333, 0.4421], ["Ga", 0.5, 0.3333, 0.4421], ["Ga", 0.6667, 0.6667, 0.4421], ["Ga", 0.8333, 1.0, 0.4421], ["Ga", 0.6667, 0.1667, 0.4421], ["Ga", 0.8333, 0.5, 0.4421], ["Ga", 0.0, 0.8333, 0.4421], ["Ga", 1.0, 0.3333, 0.4421], ["N", 0.0, 0.5, 0.4282], ["N", 0.1667, 0.8333, 0.4282], ["N", 0.0, 0.0, 0.4282], ["N", 0.1667, 0.3333, 0.4282], ["N", 0.3333, 0.6667, 0.4282], ["N", 0.3333, 0.1667, 0.4282], ["N", 0.5, 0.5, 0.4282], ["N", 0.6667, 0.8333, 0.4282], ["N", 0.5, 0.0, 0.4282], ["N", 0.6667, 0.3333, 0.4282], ["N", 0.8333, 0.6667, 0.4282], ["N", 0.8333, 0.1667, 0.4282], ["Ga", 0.0, 0.5, 0.3855], ["Ga", 0.1667, 0.8333, 0.3855], ["Ga", 0.0, 0.0, 0.3855], ["Ga", 0.1667, 0.3333, 0.3855], ["Ga", 0.3333, 0.6667, 0.3855], ["Ga", 0.3333, 0.1667, 0.3855], ["Ga", 0.5, 0.5, 0.3855], ["Ga", 0.6667, 0.8333, 0.3855], ["Ga", 0.5, 0.0, 0.3855], ["Ga", 0.6667, 0.3333, 0.3855], ["Ga", 0.8333, 0.6667, 0.3855], ["Ga", 0.8333, 0.1667, 0.3855], ["N", 0.1667, 0.6667, 0.3715], ["N", 0.3333, 1.0, 0.3715], ["N", 0.1667, 0.1667, 0.3715], ["N", 0.3333, 0.5, 0.3715], ["N", 0.5, 0.8333, 0.3715], ["N", 0.5, 0.3333, 0.3715], ["N", 0.6667, 0.6667, 0.3715], ["N", 0.8333, 1.0, 0.3715], ["N", 0.6667, 0.1667, 0.3715], ["N", 0.8333, 0.5, 0.3715], ["N", 0.0, 0.8333, 0.3715], ["N", 1.0, 0.3333, 0.3715], ["H", 0.3333, 1.0, 0.3493], ["H", 0.1667, 0.1667, 0.3493], ["H", 0.3333, 0.5, 0.3493], ["H", 0.5, 0.8333, 0.3493], ["H", 0.6667, 0.6667, 0.3493], ["H", 0.6667, 0.1667, 0.3493], ["H", 0.8333, 0.5, 0.3493], ["H", 0.0, 0.8333, 0.3493], ["H", 1.0, 0.3333, 0.3493], ["Ga", 0.0087, 0.4972, 0.0013], ["Ga", 0.1744, 0.8347, 0.9991], ["Ga", 0.0011, 0.9942, 0.0027], ["Ga", 0.1742, 0.329, 0.0028], ["Ga", 0.3412, 0.6644, 0.0041], ["Ga", 0.3362, 0.1613, 0.0027], ["Ga", 0.5087, 0.4997, 0.0011], ["Ga", 0.6711, 0.8286, 0.9991], ["Ga", 0.5039, 0.9907, 0.9988], ["Ga", 0.6719, 0.3241, 0.9963], ["Ga", 0.8339, 0.6582, 0.9985], ["Ga", 0.84, 0.1665, 0.0017], ["N", 0.1713, 0.6671, 0.0136], ["N", 0.3395, 0.9966, 0.0143], ["N", 0.1684, 0.1612, 0.0157], ["N", 0.3406, 0.4961, 0.0158], ["N", 0.5071, 0.8299, 0.0154], ["N", 0.5079, 0.3297, 0.0128], ["N", 0.6729, 0.6642, 0.0144], ["N", 0.8355, 0.9974, 0.0143], ["N", 0.6691, 0.1609, 0.0135], ["N", 0.8375, 0.4925, 0.0125], ["N", 0.0023, 0.8251, 0.0131], ["N", 0.0078, 0.3317, 0.0151], ["Ga", 0.1668, 0.6673, 0.0569], ["Ga", 0.3344, 0.999, 0.0568], ["Ga", 0.1667, 0.166, 0.0579], ["Ga", 0.3347, 0.4995, 0.0578], ["Ga", 0.502, 0.8342, 0.0572], ["Ga", 0.5021, 0.3333, 0.0563], ["Ga", 0.6677, 0.667, 0.0567], ["Ga", 0.8327, 0.9993, 0.0569], ["Ga", 0.6662, 0.1662, 0.0561], ["Ga", 0.833, 0.4986, 0.0558], ["Ga", 0.0, 0.8311, 0.0563], ["Ga", 0.0007, 0.3331, 0.0575], ["N", 0.0, 0.5, 0.0706], ["N", 0.1667, 0.8333, 0.0706], ["N", 0.0, 0.0, 0.0706], ["N", 0.1667, 0.3333, 0.0706], ["N", 0.3333, 0.6667, 0.0706], ["N", 0.3333, 0.1667, 0.0706], ["N", 0.5, 0.5, 0.0706], ["N", 0.6667, 0.8333, 0.0706], ["N", 0.5, 0.0, 0.0706], ["N", 0.6667, 0.3333, 0.0706], ["N", 0.8333, 0.6667, 0.0706], ["N", 0.8333, 0.1667, 0.0706], ["Ga", 0.0, 0.5, 0.1133], ["Ga", 0.1667, 0.8333, 0.1133], ["Ga", 0.0, 0.0, 0.1133], ["Ga", 0.1667, 0.3333, 0.1133], ["Ga", 0.3333, 0.6667, 0.1133], ["Ga", 0.3333, 0.1667, 0.1133], ["Ga", 0.5, 0.5, 0.1133], ["Ga", 0.6667, 0.8333, 0.1133], ["Ga", 0.5, 0.0, 0.1133], ["Ga", 0.6667, 0.3333, 0.1133], ["Ga", 0.8333, 0.6667, 0.1133], ["Ga", 0.8333, 0.1667, 0.1133], ["N", 0.1667, 0.6667, 0.1273], ["N", 0.3333, 1.0, 0.1273], ["N", 0.1667, 0.1667, 0.1273], ["N", 0.3333, 0.5, 0.1273], ["N", 0.5, 0.8333, 0.1273], ["N", 0.5, 0.3333, 0.1273], ["N", 0.6667, 0.6667, 0.1273], ["N", 0.8333, 1.0, 0.1273], ["N", 0.6667, 0.1667, 0.1273], ["N", 0.8333, 0.5, 0.1273], ["N", 0.0, 0.8333, 0.1273], ["N", 1.0, 0.3333, 0.1273], ["Ga", 0.1667, 0.6667, 0.17], ["Ga", 0.3333, 1.0, 0.17], ["Ga", 0.1667, 0.1667, 0.17], ["Ga", 0.3333, 0.5, 0.17], ["Ga", 0.5, 0.8333, 0.17], ["Ga", 0.5, 0.3333, 0.17], ["Ga", 0.6667, 0.6667, 0.17], ["Ga", 0.8333, 1.0, 0.17], ["Ga", 0.6667, 0.1667, 0.17], ["Ga", 0.8333, 0.5, 0.17], ["Ga", 0.0, 0.8333, 0.17], ["Ga", 1.0, 0.3333, 0.17], ["N", 0.0, 0.5, 0.184], ["N", 0.1667, 0.8333, 0.184], ["N", 0.0, 0.0, 0.184], ["N", 0.1667, 0.3333, 0.184], ["N", 0.3333, 0.6667, 0.184], ["N", 0.3333, 0.1667, 0.184], ["N", 0.5, 0.5, 0.184], ["N", 0.6667, 0.8333, 0.184], ["N", 0.5, 0.0, 0.184], ["N", 0.6667, 0.3333, 0.184], ["N", 0.8333, 0.6667, 0.184], ["N", 0.8333, 0.1667, 0.184], ["Ga", 0.0, 0.5, 0.2266], ["Ga", 0.1667, 0.8333, 0.2266], ["Ga", 0.0, 0.0, 0.2266], ["Ga", 0.1667, 0.3333, 0.2266], ["Ga", 0.3333, 0.6667, 0.2266], ["Ga", 0.3333, 0.1667, 0.2266], ["Ga", 0.5, 0.5, 0.2266], ["Ga", 0.6667, 0.8333, 0.2266], ["Ga", 0.5, 0.0, 0.2266], ["Ga", 0.6667, 0.3333, 0.2266], ["Ga", 0.8333, 0.6667, 0.2266], ["Ga", 0.8333, 0.1667, 0.2266], ["N", 0.1667, 0.6667, 0.2406], ["N", 0.3333, 1.0, 0.2406], ["N", 0.1667, 0.1667, 0.2406], ["N", 0.3333, 0.5, 0.2406], ["N", 0.5, 0.8333, 0.2406], ["N", 0.5, 0.3333, 0.2406], ["N", 0.6667, 0.6667, 0.2406], ["N", 0.8333, 1.0, 0.2406], ["N", 0.6667, 0.1667, 0.2406], ["N", 0.8333, 0.5, 0.2406], ["N", 0.0, 0.8333, 0.2406], ["N", 1.0, 0.3333, 0.2406], ["H", 0.3333, 1.0, 0.2629], ["H", 0.1667, 0.1667, 0.2629], ["H", 0.3333, 0.5, 0.2629], ["H", 0.5, 0.8333, 0.2629], ["H", 0.6667, 0.6667, 0.2629], ["H", 0.6667, 0.1667, 0.2629], ["H", 0.8333, 0.5, 0.2629], ["H", 0.0, 0.8333, 0.2629], ["H", 1.0, 0.3333, 0.2629], ["O", 0.3043, 0.1656, 0.9626], ["O", 0.6934, 0.566, 0.9105], ["O", 0.7657, 0.4916, 0.8541], ["Al", 0.029, 0.7947, 0.8353], ["Al", 0.602, 0.1222, 0.9358], ["Al", 0.7578, 0.4746, 0.7336], ["Al", 0.7388, 0.0706, 0.8759], ["O", 0.5083, 0.6765, 0.9164], ["O", 0.5219, 0.491, 0.6533], ["Hf", 0.8479, 0.5428, 0.6759], ["Al", 0.0074, 0.7666, 0.7613], ["Al", 0.8458, 0.4044, 0.8709], ["O", 0.9025, 0.5733, 0.7574], ["Al", 0.6697, 0.6818, 0.7318], ["N", 0.6714, 0.121, 0.7095], ["O", 0.2989, 0.6603, 0.6528], ["O", 0.8303, 0.8828, 0.9059], ["Al", 0.5417, 0.1731, 0.7242], ["Al", 0.274, 0.0851, 0.7568], ["N", 0.4951, 0.5594, 0.7528], ["N", 0.7112, 0.5668, 0.7054], ["O", 0.7221, 0.2241, 0.8706], ["N", 0.4283, 0.7692, 0.7295], ["N", 0.4976, 0.9617, 0.9582], ["N", 0.9838, 0.8368, 0.7984], ["Al", 0.1014, 0.022, 0.8073], ["O", 0.8674, 0.1873, 0.9608], ["O", 0.1306, 0.7171, 0.831], ["O", 0.3542, 0.784, 0.915], ["N", 0.4279, 0.7753, 0.7998], ["O", 0.861, 0.7891, 0.7437], ["O", 0.3408, 0.6553, 0.9637], ["Al", 0.1657, 0.6994, 0.6711], ["N", 0.6719, 0.3314, 0.6557], ["Al", 0.4045, 0.1743, 0.8214], ["Al", 0.1419, 0.8947, 0.6856], ["O", 0.1962, 0.8799, 0.9583], ["O", 0.7943, 0.622, 0.9593], ["Hf", 0.0404, 0.2716, 0.8386], ["Hf", 0.7897, 0.829, 0.7897], ["N", 0.8048, 0.9665, 0.703], ["O", 0.0176, 0.7156, 0.6934], ["Al", 0.8787, 0.3386, 0.9433], ["Al", 0.3433, 0.1412, 0.8944], ["O", 0.0203, 0.071, 0.6495], ["Al", 0.3153, 0.845, 0.7332], ["N", 0.6987, 0.3104, 0.954], ["O", 0.0357, 0.4758, 0.9598], ["O", 0.3367, 0.2954, 0.9112], ["Al", 0.1545, 0.0106, 0.9453], ["Al", 0.34, 0.9166, 0.9335], ["Al", 0.4932, 0.7945, 0.9434], ["O", 0.8955, 0.0925, 0.8612], ["O", 0.1068, 0.0252, 0.6974], ["O", 0.669, 0.8234, 0.7562], ["O", 0.1504, 0.5634, 0.6969], ["Hf", 0.5925, 0.888, 0.6937], ["N", 0.1678, 0.0033, 0.9065], ["O", 0.7321, 0.9463, 0.8106], ["O", 0.214, 0.4869, 0.7467], ["Al", 0.8956, 0.0802, 0.6715], ["Al", 0.6514, 0.651, 0.6709], ["O", 0.458, 0.2331, 0.7003], ["O", 0.3052, 0.4316, 0.696], ["Al", 0.5609, 0.1256, 0.8524], ["O", 0.7138, 0.0702, 0.9149], ["O", 0.0676, 0.1611, 0.8036], ["O", 0.5992, 0.5946, 0.8554], ["Al", 0.6377, 0.6525, 0.9374], ["O", 0.8195, 0.1636, 0.6519], ["Al", 0.864, 0.1545, 0.7242], ["O", 0.8037, 0.6704, 0.6506], ["Al", 0.4762, 0.3936, 0.7655], ["Al", 0.7585, 0.4849, 0.9338], ["Al", 0.572, 0.9403, 0.816], ["O", 0.9715, 0.1018, 0.7481], ["O", 0.8677, 0.4361, 0.9113], ["O", 0.2762, 0.8613, 0.6968], ["O", 0.3351, 0.2148, 0.6512], ["O", 0.1681, 0.8471, 0.65], ["O", 0.5792, 0.9713, 0.8561], ["Al", 0.623, 0.51, 0.8266], ["Al", 0.3561, 0.3342, 0.9482], ["O", 0.2163, 0.3593, 0.9623], ["Hf", 0.1163, 0.2963, 0.7672], ["O", 0.6479, 0.8052, 0.654], ["O", 0.5086, 0.4885, 0.9593], ["O", 0.5431, 0.0028, 0.6566], ["O", 0.9495, 0.3127, 0.75], ["Al", 0.2023, 0.5031, 0.9483], ["O", 0.2237, 0.479, 0.9113], ["N", 0.5633, 0.1183, 0.8112], ["O", 0.181, 0.2769, 0.8635], ["O", 0.394, 0.0329, 0.744], ["O", 0.6958, 0.6355, 0.7994], ["O", 0.1087, 0.9852, 0.8442], ["O", 0.1688, 0.355, 0.6489], ["O", 0.9156, 0.7679, 0.8661], ["O", 0.0015, 0.992, 0.9621], ["Al", 0.6766, 0.1729, 0.6695], ["O", 0.1096, 0.9506, 0.7474], ["O", 0.293, 0.2585, 0.7564], ["O", 0.1556, 0.7313, 0.7522], ["N", 0.5151, 0.3504, 0.8047], ["O", 0.5636, 0.6861, 0.7007], ["O", 0.0274, 0.1583, 0.9138], ["O", 0.8634, 0.4314, 0.7104], ["Al", 0.964, 0.9627, 0.7266], ["Hf", 0.0054, 0.9839, 0.8813], ["Al", 0.6142, 0.2685, 0.7884], ["Al", 0.3784, 0.5674, 0.7241], ["Al", 0.746, 0.625, 0.8741], ["Hf", 0.8476, 0.0079, 0.9376], ["O", 0.144, 0.4248, 0.8047], ["Al", 0.1836, 0.3041, 0.9005], ["Hf", 0.1897, 0.2237, 0.6785], ["O", 0.0115, 0.5529, 0.6503], ["O", 0.4467, 0.0902, 0.9171], ["Hf", 0.2477, 0.636, 0.8216], ["O", 0.2732, 0.0763, 0.7959], ["O", 0.0122, 0.2206, 0.6958], ["N", 0.4208, 0.1593, 0.8595], ["O", 0.9888, 0.4025, 0.8558], ["Al", 0.2258, 0.4985, 0.6719], ["Al", 0.3611, 0.6463, 0.8946], ["N", 0.6705, 0.8212, 0.9579], ["Al", 0.5088, 0.3287, 0.6681], ["Al", 0.4902, 0.7365, 0.7658], ["O", 0.3229, 0.6287, 0.8585], ["N", 0.6083, 0.3238, 0.7516], ["Hf", 0.0458, 0.5216, 0.7354]]}, "structure_after_r2scan": {"lattice_angstrom": [[9.567, 5.524, 0.0], [-9.567, 5.524, 0.0], [0.0, 0.0, 45.836]], "sites_fractional": [["Ga", 0.9982, 0.5081, 0.6111], ["Ga", 0.1638, 0.8391, 0.6105], ["Ga", 0.9992, 0.0091, 0.6114], ["Ga", 0.1634, 0.3359, 0.6096], ["Ga", 0.3277, 0.669, 0.6125], ["Ga", 0.3307, 0.1723, 0.6111], ["Ga", 0.4988, 0.4998, 0.612], ["Ga", 0.6589, 0.8309, 0.6135], ["Ga", 0.5006, 0.9994, 0.6155], ["Ga", 0.6658, 0.3346, 0.6134], ["Ga", 0.8275, 0.6717, 0.6106], ["Ga", 0.8299, 0.1696, 0.6112], ["N", 0.1655, 0.6724, 0.597], ["N", 0.3365, 0.006, 0.5995], ["N", 0.1657, 0.1709, 0.5964], ["N", 0.3335, 0.5044, 0.5985], ["N", 0.4948, 0.834, 0.599], ["N", 0.5003, 0.3354, 0.5977], ["N", 0.6603, 0.6682, 0.5972], ["N", 0.8268, 0.9997, 0.5987], ["N", 0.6625, 0.1668, 0.5984], ["N", 0.8291, 0.5034, 0.5979], ["N", 0.9961, 0.8398, 0.5981], ["N", 0.9959, 0.3379, 0.5979], ["Ga", 0.1669, 0.6672, 0.5551], ["Ga", 0.3353, 0.0013, 0.5563], ["Ga", 0.1668, 0.1669, 0.5547], ["Ga", 0.3344, 0.5014, 0.5557], ["Ga", 0.4994, 0.8338, 0.5563], ["Ga", 0.5008, 0.3339, 0.5556], ["Ga", 0.6655, 0.667, 0.5553], ["Ga", 0.8318, 0.9993, 0.5559], ["Ga", 0.6653, 0.1664, 0.556], ["Ga", 0.8322, 0.4998, 0.5556], ["Ga", 0.9993, 0.8341, 0.5554], ["Ga", 0.9989, 0.3339, 0.5553], ["N", 0.0, 0.5, 0.5415], ["N", 0.1667, 0.8333, 0.5415], ["N", 0.0, 0.0, 0.5415], ["N", 0.1667, 0.3333, 0.5415], ["N", 0.3333, 0.6667, 0.5415], ["N", 0.3333, 0.1667, 0.5415], ["N", 0.5, 0.5, 0.5415], ["N", 0.6667, 0.8333, 0.5415], ["N", 0.5, 0.0, 0.5415], ["N", 0.6667, 0.3333, 0.5415], ["N", 0.8333, 0.6667, 0.5415], ["N", 0.8333, 0.1667, 0.5415], ["Ga", 0.0, 0.5, 0.4988], ["Ga", 0.1667, 0.8333, 0.4988], ["Ga", 0.0, 0.0, 0.4988], ["Ga", 0.1667, 0.3333, 0.4988], ["Ga", 0.3333, 0.6667, 0.4988], ["Ga", 0.3333, 0.1667, 0.4988], ["Ga", 0.5, 0.5, 0.4988], ["Ga", 0.6667, 0.8333, 0.4988], ["Ga", 0.5, 0.0, 0.4988], ["Ga", 0.6667, 0.3333, 0.4988], ["Ga", 0.8333, 0.6667, 0.4988], ["Ga", 0.8333, 0.1667, 0.4988], ["N", 0.1667, 0.6667, 0.4848], ["N", 0.3333, 1.0, 0.4848], ["N", 0.1667, 0.1667, 0.4848], ["N", 0.3333, 0.5, 0.4848], ["N", 0.5, 0.8333, 0.4848], ["N", 0.5, 0.3333, 0.4848], ["N", 0.6667, 0.6667, 0.4848], ["N", 0.8333, 1.0, 0.4848], ["N", 0.6667, 0.1667, 0.4848], ["N", 0.8333, 0.5, 0.4848], ["N", 0.0, 0.8333, 0.4848], ["N", 1.0, 0.3333, 0.4848], ["Ga", 0.1667, 0.6667, 0.4421], ["Ga", 0.3333, 1.0, 0.4421], ["Ga", 0.1667, 0.1667, 0.4421], ["Ga", 0.3333, 0.5, 0.4421], ["Ga", 0.5, 0.8333, 0.4421], ["Ga", 0.5, 0.3333, 0.4421], ["Ga", 0.6667, 0.6667, 0.4421], ["Ga", 0.8333, 1.0, 0.4421], ["Ga", 0.6667, 0.1667, 0.4421], ["Ga", 0.8333, 0.5, 0.4421], ["Ga", 0.0, 0.8333, 0.4421], ["Ga", 1.0, 0.3333, 0.4421], ["N", 0.0, 0.5, 0.4282], ["N", 0.1667, 0.8333, 0.4282], ["N", 0.0, 0.0, 0.4282], ["N", 0.1667, 0.3333, 0.4282], ["N", 0.3333, 0.6667, 0.4282], ["N", 0.3333, 0.1667, 0.4282], ["N", 0.5, 0.5, 0.4282], ["N", 0.6667, 0.8333, 0.4282], ["N", 0.5, 0.0, 0.4282], ["N", 0.6667, 0.3333, 0.4282], ["N", 0.8333, 0.6667, 0.4282], ["N", 0.8333, 0.1667, 0.4282], ["Ga", 0.0, 0.5, 0.3855], ["Ga", 0.1667, 0.8333, 0.3855], ["Ga", 0.0, 0.0, 0.3855], ["Ga", 0.1667, 0.3333, 0.3855], ["Ga", 0.3333, 0.6667, 0.3855], ["Ga", 0.3333, 0.1667, 0.3855], ["Ga", 0.5, 0.5, 0.3855], ["Ga", 0.6667, 0.8333, 0.3855], ["Ga", 0.5, 0.0, 0.3855], ["Ga", 0.6667, 0.3333, 0.3855], ["Ga", 0.8333, 0.6667, 0.3855], ["Ga", 0.8333, 0.1667, 0.3855], ["N", 0.1667, 0.6667, 0.3715], ["N", 0.3333, 1.0, 0.3715], ["N", 0.1667, 0.1667, 0.3715], ["N", 0.3333, 0.5, 0.3715], ["N", 0.5, 0.8333, 0.3715], ["N", 0.5, 0.3333, 0.3715], ["N", 0.6667, 0.6667, 0.3715], ["N", 0.8333, 1.0, 0.3715], ["N", 0.6667, 0.1667, 0.3715], ["N", 0.8333, 0.5, 0.3715], ["N", 0.0, 0.8333, 0.3715], ["N", 1.0, 0.3333, 0.3715], ["H", 0.3333, 1.0, 0.3493], ["H", 0.1667, 0.1667, 0.3493], ["H", 0.3333, 0.5, 0.3493], ["H", 0.5, 0.8333, 0.3493], ["H", 0.6667, 0.6667, 0.3493], ["H", 0.6667, 0.1667, 0.3493], ["H", 0.8333, 0.5, 0.3493], ["H", 0.0, 0.8333, 0.3493], ["H", 1.0, 0.3333, 0.3493], ["Ga", 0.0068, 0.4981, 0.0015], ["Ga", 0.1719, 0.8365, 0.9986], ["Ga", 0.9985, 0.9955, 0.0023], ["Ga", 0.1718, 0.33, 0.0024], ["Ga", 0.3391, 0.6654, 0.0034], ["Ga", 0.3338, 0.1628, 0.002], ["Ga", 0.507, 0.5012, 0.0001], ["Ga", 0.6678, 0.828, 0.9985], ["Ga", 0.501, 0.9912, 0.9983], ["Ga", 0.669, 0.3243, 0.9961], ["Ga", 0.8323, 0.6582, 0.9981], ["Ga", 0.8368, 0.1662, 0.0019], ["N", 0.1698, 0.6689, 0.0135], ["N", 0.3372, 0.9983, 0.0141], ["N", 0.1665, 0.1623, 0.0155], ["N", 0.339, 0.4974, 0.0154], ["N", 0.5045, 0.8307, 0.0151], ["N", 0.5053, 0.3311, 0.0126], ["N", 0.6713, 0.6644, 0.0142], ["N", 0.8328, 0.9971, 0.0143], ["N", 0.6664, 0.1612, 0.0135], ["N", 0.8356, 0.4923, 0.0127], ["N", 0.0005, 0.8266, 0.0129], ["N", 0.0059, 0.332, 0.0152], ["Ga", 0.1668, 0.6677, 0.0567], ["Ga", 0.3342, 0.9994, 0.0565], ["Ga", 0.1665, 0.1662, 0.0576], ["Ga", 0.3348, 0.4998, 0.0574], ["Ga", 0.5017, 0.8343, 0.0569], ["Ga", 0.5018, 0.3336, 0.0559], ["Ga", 0.6673, 0.6669, 0.0564], ["Ga", 0.8323, 0.9991, 0.0568], ["Ga", 0.6656, 0.1661, 0.056], ["Ga", 0.8326, 0.4986, 0.0558], ["Ga", 0.9997, 0.8313, 0.0561], ["Ga", 0.0006, 0.3331, 0.0574], ["N", 0.0, 0.5, 0.0706], ["N", 0.1667, 0.8333, 0.0706], ["N", 0.0, 0.0, 0.0706], ["N", 0.1667, 0.3333, 0.0706], ["N", 0.3333, 0.6667, 0.0706], ["N", 0.3333, 0.1667, 0.0706], ["N", 0.5, 0.5, 0.0706], ["N", 0.6667, 0.8333, 0.0706], ["N", 0.5, 0.0, 0.0706], ["N", 0.6667, 0.3333, 0.0706], ["N", 0.8333, 0.6667, 0.0706], ["N", 0.8333, 0.1667, 0.0706], ["Ga", 0.0, 0.5, 0.1133], ["Ga", 0.1667, 0.8333, 0.1133], ["Ga", 0.0, 0.0, 0.1133], ["Ga", 0.1667, 0.3333, 0.1133], ["Ga", 0.3333, 0.6667, 0.1133], ["Ga", 0.3333, 0.1667, 0.1133], ["Ga", 0.5, 0.5, 0.1133], ["Ga", 0.6667, 0.8333, 0.1133], ["Ga", 0.5, 0.0, 0.1133], ["Ga", 0.6667, 0.3333, 0.1133], ["Ga", 0.8333, 0.6667, 0.1133], ["Ga", 0.8333, 0.1667, 0.1133], ["N", 0.1667, 0.6667, 0.1273], ["N", 0.3333, 1.0, 0.1273], ["N", 0.1667, 0.1667, 0.1273], ["N", 0.3333, 0.5, 0.1273], ["N", 0.5, 0.8333, 0.1273], ["N", 0.5, 0.3333, 0.1273], ["N", 0.6667, 0.6667, 0.1273], ["N", 0.8333, 1.0, 0.1273], ["N", 0.6667, 0.1667, 0.1273], ["N", 0.8333, 0.5, 0.1273], ["N", 0.0, 0.8333, 0.1273], ["N", 1.0, 0.3333, 0.1273], ["Ga", 0.1667, 0.6667, 0.17], ["Ga", 0.3333, 1.0, 0.17], ["Ga", 0.1667, 0.1667, 0.17], ["Ga", 0.3333, 0.5, 0.17], ["Ga", 0.5, 0.8333, 0.17], ["Ga", 0.5, 0.3333, 0.17], ["Ga", 0.6667, 0.6667, 0.17], ["Ga", 0.8333, 1.0, 0.17], ["Ga", 0.6667, 0.1667, 0.17], ["Ga", 0.8333, 0.5, 0.17], ["Ga", 0.0, 0.8333, 0.17], ["Ga", 1.0, 0.3333, 0.17], ["N", 0.0, 0.5, 0.184], ["N", 0.1667, 0.8333, 0.184], ["N", 0.0, 0.0, 0.184], ["N", 0.1667, 0.3333, 0.184], ["N", 0.3333, 0.6667, 0.184], ["N", 0.3333, 0.1667, 0.184], ["N", 0.5, 0.5, 0.184], ["N", 0.6667, 0.8333, 0.184], ["N", 0.5, 0.0, 0.184], ["N", 0.6667, 0.3333, 0.184], ["N", 0.8333, 0.6667, 0.184], ["N", 0.8333, 0.1667, 0.184], ["Ga", 0.0, 0.5, 0.2266], ["Ga", 0.1667, 0.8333, 0.2266], ["Ga", 0.0, 0.0, 0.2266], ["Ga", 0.1667, 0.3333, 0.2266], ["Ga", 0.3333, 0.6667, 0.2266], ["Ga", 0.3333, 0.1667, 0.2266], ["Ga", 0.5, 0.5, 0.2266], ["Ga", 0.6667, 0.8333, 0.2266], ["Ga", 0.5, 0.0, 0.2266], ["Ga", 0.6667, 0.3333, 0.2266], ["Ga", 0.8333, 0.6667, 0.2266], ["Ga", 0.8333, 0.1667, 0.2266], ["N", 0.1667, 0.6667, 0.2406], ["N", 0.3333, 1.0, 0.2406], ["N", 0.1667, 0.1667, 0.2406], ["N", 0.3333, 0.5, 0.2406], ["N", 0.5, 0.8333, 0.2406], ["N", 0.5, 0.3333, 0.2406], ["N", 0.6667, 0.6667, 0.2406], ["N", 0.8333, 1.0, 0.2406], ["N", 0.6667, 0.1667, 0.2406], ["N", 0.8333, 0.5, 0.2406], ["N", 0.0, 0.8333, 0.2406], ["N", 1.0, 0.3333, 0.2406], ["H", 0.3333, 1.0, 0.2629], ["H", 0.1667, 0.1667, 0.2629], ["H", 0.3333, 0.5, 0.2629], ["H", 0.5, 0.8333, 0.2629], ["H", 0.6667, 0.6667, 0.2629], ["H", 0.6667, 0.1667, 0.2629], ["H", 0.8333, 0.5, 0.2629], ["H", 0.0, 0.8333, 0.2629], ["H", 1.0, 0.3333, 0.2629], ["O", 0.3006, 0.1683, 0.9621], ["O", 0.6883, 0.5637, 0.9102], ["O", 0.7922, 0.498, 0.857], ["Al", 0.0039, 0.779, 0.8345], ["Al", 0.5944, 0.1223, 0.9351], ["Al", 0.7423, 0.4693, 0.7327], ["Al", 0.7244, 0.0655, 0.875], ["O", 0.5018, 0.6786, 0.915], ["O", 0.5157, 0.4871, 0.6527], ["Hf", 0.8377, 0.5381, 0.6755], ["Al", 0.9877, 0.7591, 0.7615], ["Al", 0.854, 0.4018, 0.8734], ["O", 0.8829, 0.5647, 0.7574], ["Al", 0.6555, 0.6778, 0.7314], ["N", 0.6572, 0.1141, 0.7095], ["O", 0.2878, 0.6547, 0.6528], ["O", 0.8238, 0.8792, 0.9068], ["Al", 0.5253, 0.1657, 0.7241], ["Al", 0.2576, 0.0769, 0.7567], ["N", 0.4823, 0.5573, 0.7521], ["N", 0.6985, 0.5613, 0.7043], ["O", 0.7186, 0.2246, 0.8709], ["N", 0.4106, 0.7589, 0.729], ["N", 0.4905, 0.9618, 0.9577], ["N", 0.963, 0.8288, 0.7979], ["Al", 0.0915, 0.0105, 0.8077], ["O", 0.8584, 0.1851, 0.9614], ["O", 0.1104, 0.7051, 0.8294], ["O", 0.3465, 0.7843, 0.9145], ["N", 0.4135, 0.7787, 0.7989], ["O", 0.8445, 0.783, 0.7425], ["O", 0.336, 0.6554, 0.9631], ["Al", 0.1555, 0.6948, 0.6714], ["N", 0.6628, 0.3257, 0.6554], ["Al", 0.3979, 0.1842, 0.8209], ["Al", 0.132, 0.8897, 0.6856], ["O", 0.1909, 0.8826, 0.9579], ["O", 0.7967, 0.6214, 0.9592], ["Hf", 0.0263, 0.2569, 0.8384], ["Hf", 0.7889, 0.8685, 0.7858], ["N", 0.7973, 0.9659, 0.7015], ["O", 0.0069, 0.7109, 0.6927], ["Al", 0.8741, 0.3375, 0.9444], ["Al", 0.3342, 0.143, 0.8937], ["O", 0.017, 0.0723, 0.6495], ["Al", 0.3003, 0.8373, 0.7334], ["N", 0.6925, 0.3096, 0.9539], ["O", 0.0322, 0.4745, 0.9606], ["O", 0.3265, 0.2968, 0.9106], ["Al", 0.1486, 0.0131, 0.9447], ["Al", 0.3332, 0.9176, 0.9329], ["Al", 0.4875, 0.7954, 0.9425], ["O", 0.8773, 0.0768, 0.8602], ["O", 0.0967, 0.02, 0.6972], ["O", 0.6556, 0.8292, 0.7526], ["O", 0.1373, 0.5571, 0.6971], ["Hf", 0.5821, 0.8816, 0.6934], ["N", 0.1587, 0.0049, 0.9059], ["O", 0.7217, 0.9826, 0.8044], ["O", 0.195, 0.4762, 0.747], ["Al", 0.8945, 0.084, 0.6716], ["Al", 0.6424, 0.647, 0.6708], ["O", 0.4421, 0.2286, 0.7], ["O", 0.2982, 0.4315, 0.6962], ["Al", 0.5568, 0.1388, 0.8521], ["O", 0.7015, 0.0637, 0.9143], ["O", 0.0491, 0.1443, 0.803], ["O", 0.581, 0.5708, 0.856], ["Al", 0.6328, 0.6558, 0.9353], ["O", 0.8159, 0.1652, 0.6521], ["Al", 0.8451, 0.1417, 0.7247], ["O", 0.7956, 0.667, 0.6503], ["Al", 0.4545, 0.3856, 0.762], ["Al", 0.7562, 0.4858, 0.9336], ["Al", 0.5549, 0.9531, 0.8137], ["O", 0.9414, 0.0801, 0.7499], ["O", 0.8686, 0.4339, 0.913], ["O", 0.265, 0.8553, 0.6967], ["O", 0.3282, 0.2129, 0.6507], ["O", 0.159, 0.8426, 0.6499], ["O", 0.5677, 0.9781, 0.8539], ["Al", 0.5719, 0.5352, 0.8202], ["Al", 0.3515, 0.3365, 0.9474], ["O", 0.2125, 0.3608, 0.962], ["Hf", 0.0959, 0.285, 0.7672], ["O", 0.6348, 0.7972, 0.6531], ["O", 0.505, 0.4905, 0.9585], ["O", 0.5377, 0.9996, 0.6558], ["O", 0.9322, 0.3013, 0.7495], ["Al", 0.1975, 0.5031, 0.9478], ["O", 0.2157, 0.4787, 0.9105], ["N", 0.5512, 0.1353, 0.8107], ["O", 0.165, 0.2557, 0.8631], ["O", 0.3774, 0.0257, 0.7435], ["O", 0.6609, 0.6829, 0.7999], ["O", 0.0983, 0.9714, 0.8441], ["O", 0.1623, 0.3507, 0.6494], ["O", 0.8926, 0.7657, 0.8647], ["O", 0.9973, 0.9963, 0.9619], ["Al", 0.6691, 0.1684, 0.6697], ["O", 0.0933, 0.9431, 0.7473], ["O", 0.2718, 0.2491, 0.7537], ["O", 0.1373, 0.7233, 0.7517], ["N", 0.497, 0.3641, 0.8021], ["O", 0.5573, 0.6856, 0.7], ["O", 0.014, 0.1626, 0.9135], ["O", 0.8504, 0.4266, 0.71], ["Al", 0.9504, 0.9556, 0.7255], ["Hf", 0.9927, 0.9761, 0.8802], ["Al", 0.607, 0.2871, 0.7884], ["Al", 0.3591, 0.5626, 0.725], ["Al", 0.7345, 0.6042, 0.8722], ["Hf", 0.8422, 0.0097, 0.9368], ["O", 0.1296, 0.4132, 0.8047], ["Al", 0.1721, 0.3022, 0.8995], ["Hf", 0.188, 0.222, 0.6797], ["O", 0.0026, 0.5486, 0.6501], ["O", 0.4387, 0.091, 0.9165], ["Hf", 0.2344, 0.6328, 0.8207], ["O", 0.2644, 0.0791, 0.7956], ["O", 0.0094, 0.2168, 0.6973], ["N", 0.4145, 0.1688, 0.859], ["O", 0.9927, 0.3914, 0.8587], ["Al", 0.2146, 0.4937, 0.6723], ["Al", 0.3523, 0.647, 0.8938], ["N", 0.6628, 0.819, 0.9575], ["Al", 0.5016, 0.3263, 0.6681], ["Al", 0.4811, 0.7369, 0.7656], ["O", 0.3147, 0.6291, 0.8575], ["N", 0.5907, 0.3203, 0.7504], ["Hf", 0.0301, 0.5142, 0.7355]]}, "definitions": "The barrier for holes is the channel's valence edge less the insulator's, and that for electrons is the insulator's conduction edge less the channel's. By our own rule, the glass's valence edge passes over one filled level for every 20 anions, which in oxides usually puts it 0.2 to 0.7 eV under the highest, and with nitrogen can put it further. Its conduction edge passes over up to as many empty levels that are spread over fewer than ten atoms.", "run_times": ["r²SCAN and HSE06 on the channel's crystal (4 atoms): 11 s on 16 vCPUs (Intel Xeon).", "melt, quench and vibrations of the glass with PET-MAD, 6 runs (123 atoms): 2,396 to 3,025 s each on 4 vCPUs (AMD EPYC).", "r²SCAN relaxation of the glass in the DFT code, 6 runs (123 atoms): 190 to 722 s each on 16 vCPUs (Intel Xeon).", "levels of the glass in the DFT code, once with HSE06 and twice with dielectric-dependent PBE0, 6 runs (123 atoms): 408 to 781 s each on 16 vCPUs (Intel Xeon).", "melt and quench of the insulator on the channel with PET-MAD, 10 runs (299 atoms): 729 to 2,832 s each on 16 vCPUs (AMD EPYC, Intel Xeon).", "r²SCAN relaxation of the stack in the DFT code, 10 runs (389 atoms): 439 to 1,139 s each on 16 vCPUs (AMD EPYC, Intel Xeon)."]}